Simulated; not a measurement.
{"formula": "Sm3Co6Sn5", "space_group": "Immm", "property": "electric field gradients and quadrupole couplings", "method": {"name": "r²SCAN", "program": "our DFT code", "known_error": "In our tests on 74 crystals, none a known magnet or with a U, 83 quadrupole couplings lay typically 10% from the measured ones, but small ones can be far off, and in four salts with nearly degenerate d orbitals Fe's Mössbauer splittings were mostly 1.6 to 3 times too large."}, "notes": ["The gradients are for atoms at rest. Vzz is the tensor's principal value of largest size. A coupling is the size of eQVzz/h, for the isotope's tabulated quadrupole moment Q (Stone, IAEA, INDC(NDS)-0833, 2021). A site's number counts its element's sites in the structure's order.", "Spin–orbit coupling is left out, which can move the gradients at and beside Sn. In our tests it moved some heavy elements' by next to nothing, and Bi's in Bi₂Se₃ by over half.", "The gradients are those of the magnetic state, whose order, uneven filling of the orbitals or slight distortion can give a site a gradient or an asymmetry that the structure's symmetry forbids. Where it makes a site's atoms differ, the largest is given. An NQR line leaves out the hyperfine field of that order, which would split it.", "In our tests on five metals of lanthanides with 4f in the core, each relaxed in both codes, our DFT code's and VASP's gradients at atoms other than the lanthanide and Pt differed by up to a quarter, and small ones and their asymmetries by more.", "Any hyperfine field from the 4f moments of Sm is left out.", "The remaining notes are on the crystal's structure and ground state.", "Sm is calculated as trivalent, with its 4f electrons held in the core, so their moment and levels are left out. Its PAW file is pslibrary's, regenerated with an added f projector that was set by agreement with VASP.", "r²SCAN puts the magnetic metals Cr, Fe and Co too low in energy beside many of their compounds, so one that has been made can seem unstable, most of all where that element is among its competing phases.", "The ground state's values with spin–orbit coupling are our DFT code's without it, plus the changes that VASP finds in r²SCAN, since our DFT code can't add it with our PAW files that hold 4f electrons in the core.", "r²SCAN can give a metal moments that are too large, or that the real one lacks, and can choose the wrong order."], "caution": "Some of these results are doubtful; see the notes after them.", "values": {"sites": {"Sm1": {"Vzz_1e21_V_per_m2": null}, "Sm2": {"Vzz_1e21_V_per_m2": null}, "Co1": {"Vzz_1e21_V_per_m2": -1.99, "asymmetry": 0.15, "Vzz_axis": "along c", "isotope": "59Co", "quadrupole_coupling_size_MHz": 20.2, "highest_NQR_line_MHz": 4.33}, "Co2": {"Vzz_1e21_V_per_m2": -2.48, "asymmetry": 0.69, "Vzz_axis": "along a", "isotope": "59Co", "quadrupole_coupling_size_MHz": 25.1, "highest_NQR_line_MHz": 5.11}, "Sn1": {"Vzz_1e21_V_per_m2": 9.26, "asymmetry": 0.56}, "Sn2": {"Vzz_1e21_V_per_m2": 20.8, "asymmetry": 0.07}}}, "structure": {"cell": {"a": 4.268, "b": 9.911, "c": 12.644}, "sites": [["Sm", "2a", 0, 0, 0], ["Sm", "4i", 0, 0, 0.317], ["Co", "4h", 0, 0.207, 0.5], ["Co", "8l", 0, 0.2747, 0.1069], ["Sn", "2d", 0.5, 0, 0.5], ["Sn", "8l", 0, 0.3426, 0.3228]], "relaxed_in": "r²SCAN", "starting_structure": "a calculated one from the Materials Project"}, "ground_state": {"method": "r²SCAN", "program": "our DFT code", "energy_above_hull_meV_per_atom": 83, "magnetic_order_without_4f_moments": "antiferromagnetic"}, "notes_on_the_results": {"notes": ["In 10²¹ V/m², Vzz comes out as −16.6 (asymmetry 0.87) at Sm1 and +2.4 (asymmetry 0.96) at Sm2. That isn't given as a value, since the 4f electrons are frozen as a round shell, which leaves out their own gradient.", "By Löwdin's projections, Co1's d orbitals hold 7.71 electrons, and dxy + dx²−y² − (dxz + dyz)/2 − dz² is 0.00, with z along the axis of Vzz; Co2's d orbitals hold 7.88 electrons, and dxy + dx²−y² − (dxz + dyz)/2 − dz² is 0.00, with z along the axis of Vzz. These counts move charge from anions to cations, so they compare only between sites with like neighbours, and to about 0.03 electron. A positive imbalance makes Vzz more positive, but uneven p orbitals, which aren't counted, often outweigh it.", "At Sn1 and Sn2, a coarser mesh of k-points may change the gradient by up to a quarter, or by 0.04 × 10²¹ V/m² where it is small.", "Where the asymmetry is near 1, Vzz's sign and axis say little."]}, "run_times": {"this_property": ["Our DFT code, r²SCAN single point with electric field gradients, 2 runs (28 atoms, spin-polarised): 2.1 min (120 k-points) and 3.0 min (192 k-points) on 16 vCPUs (AMD EPYC).", "Our DFT code, r²SCAN single point (28 atoms, 162 k-points, spin-polarised): 4.0 min on 16 vCPUs (AMD EPYC).", "Together these used 2.5 vCPU-hours."]}}